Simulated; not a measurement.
{"title": "Na dissolved in Hf", "series": ["Guests in Hf, on the host's site", "Na in elemental metals, on the host's site"], "method": "Plane-wave PAW DFT in our DFT code, in a neutral periodic cell of the ideal crystal, of fixed size, at 0 K, with no zero-point energy or spin–orbit coupling. The learned potential PET-MAD-S 1.6 proposed starting structures, and gives none of the values. r²SCAN relaxed them with quicker settings: a 2×2×2 k-mesh, a smearing of 0.2 eV, coarser grids, larger cores for a host's late metals, and plane waves that fade out around 390 eV. r²SCAN's energies are single points at those structures, on a 5×5×5 mesh (interpolated from a coarser one) with that cutoff at 390 eV and a search for lower electronic and magnetic states, and are extrapolated from a smearing of 0.1 eV to none. PBEsol, RPBE and optB86b-vdW gave single points on the coarse mesh, with spin only where r²SCAN has moments and with those structures stretched to each one's own lattice, and take r²SCAN's correction for the mesh.", "definitions": "A solution energy is that of putting one guest atom in the crystal, and is positive where that costs energy. The guest comes from body-centred cubic Na. A removed host atom joins the host. A relaxation volume is by how much the defect would swell the crystal at a fixed shape (which the bulk modulus also assumes), from the cell's pressure. The strain energy is roughly what that swelling would take off the solution energy, and hasn't been taken off. A route's highest saddle includes the making of any vacancy, and so is its activation energy in equilibrium, along its easiest direction. Routes and sites that aren't listed aren't compared, and may be lower.", "known_errors": "These solution energies haven't been checked against measurements. In metals, solutes' activation energies by vacancies were on average 6% off the measured ones, and their differences 74%. That misses our mark for the differences. In tests, a final mesh 1.6 times as dense moved 9 solution energies by 0.03 eV on average (0.9% of their size, and 0.06 eV at most). Cells of twice the size moved 15 solution energies by 0.05 eV on average (1.4% of their size, and 0.19 eV at most). VASP in our DFT code's place moved 9 solution energies by 0.01 eV on average (0.3% of their size, and 0.03 eV at most).", "host": {"name": "Hf", "structure": "hexagonal close-packed", "space_group": "P6_3/mmc (194)", "r²SCAN lattice constants, Å": [3.199, 3.199, 5.047], "r²SCAN bulk modulus, GPa": 110, "supercell": "96 sites, at least 12.79 Å from their images"}, "sites": {"on the Hf site": {"solution energy, eV": {"r²SCAN": 1.96, "PBEsol": 1.88, "RPBE": 1.85, "optB86b-vdW": 1.82}, "agreement": "r²SCAN, PBEsol, RPBE and optB86b-vdW put it from 1.82 to 1.96 eV, a spread of 7% of r²SCAN's value.", "in r²SCAN": {"guest's nearest atoms' distances, Å": {"Hf": [3.16, 3.16, 3.16, 3.16, 3.16, 3.17, 3.22, 3.22, 3.22, 3.22, 3.23, 3.23]}, "guest's moment, μB": 0.0, "relaxation volume, Å³": 1.2, "those distances in the perfect crystal, Å": {"Hf": [3.13, 3.13, 3.13, 3.13, 3.13, 3.13, 3.2, 3.2, 3.2, 3.2, 3.2, 3.2]}, "guest's distance from the site, Å": 0.0, "largest move of a host atom, Å": 0.07, "strain energy of the fixed cell, eV": 0.0, "atoms around the guest (x y z from it, Å)": "Hf -1.63 -0.94 -2.53; Hf 0.00 1.88 -2.54; Hf -1.63 -0.94 2.54; Hf 0.00 1.88 2.54; Hf 1.63 -0.95 -2.54; Hf 1.64 -0.94 2.54; Hf 1.59 -2.80 0.00; Hf -1.59 -2.80 0.00; Hf 3.22 0.02 0.00; Hf 1.63 2.78 0.00; Hf -3.23 0.02 0.00; Hf -1.63 2.78 0.00"}}}, "compared": {"each route's highest saddle over the guest on its lowest site, eV": {"by vacancies": {"r²SCAN": 3.46, "PBEsol": 3.19, "RPBE": 3.08, "optB86b-vdW": 3.18}}}, "run_times": ["r²SCAN relaxation of the perfect supercell, in our DFT code (96 atoms): 105 s on 16 vCPUs (AMD EPYC).", "r²SCAN single points at the full cutoff, on the fine mesh with a search for lower electronic states, and on the coarse mesh, in our DFT code (96 atoms): 1,167 s on 32 vCPUs (AMD EPYC).", "single points in PBEsol, RPBE, optB86b-vdW, in our DFT code (96 atoms): 333 s on 8 vCPUs (AMD EPYC).", "relaxations of a reference crystal or molecule in each functional, in our DFT code, 4 runs (2 atoms): 8 to 18 s each on 8 vCPUs (AMD EPYC).", "a search for single sites' forms with the learned potential PET-MAD-S 1.6, which only proposes structures (96 atoms): 35 s on 4 vCPUs (AMD EPYC).", "r²SCAN relaxations of one site, in our DFT code (96 atoms): 181 s on 8 vCPUs (AMD EPYC 9755).", "r²SCAN single points at the full cutoff, on the fine mesh with a search for lower electronic states, and on the coarse mesh, in our DFT code (96 atoms): 51 s on one H100.", "single points in PBEsol, RPBE, optB86b-vdW, in our DFT code (96 atoms): 13 s on one H100."]}